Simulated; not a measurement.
{"formula": "Rb6NpO6", "space_group": "R-3", "property": "band gap", "method": {"name": "HSE06, without phonons or spin–orbit coupling", "program": "dft", "known_error": "We have no test on such magnets, and in our tests on four magnetic dioxides of actinides HSE06 missed the measured gap by 0.3 eV on average."}, "notes": ["The least direct gap is taken within one spin.", "Spin–orbit coupling, which is left out, splits a partly filled f shell, and may change this gap markedly.", "Coordinates of k are in the reciprocal axes of the conventional cell.", "The remaining notes are on the crystal's structure and ground state.", "A partly filled 5f shell has several states in r²SCAN, and a calculation can end in one that is up to 0.1 eV per atom above the lowest, with another gap and another ranking of the magnetic orders.", "The ground state's moments on neptunium are the spins alone, without the orbital moments that spin–orbit coupling brings. The real moments on neptunium, and their order, may be quite different, or they may vanish.", "r²SCAN puts the filled 5f levels of neptunium too high and the empty ones too low, so the real gap may be much wider than r²SCAN's, as it was by 1.5 to 2 eV in our tests of three dioxides.", "r²SCAN can choose the wrong magnetic order, or give one to a crystal that really has none."], "caution": "The crystal's structure or ground state is in some doubt; see the notes after the results.", "structure": {"cell": {"a": 10.47, "c": 8.863}, "sites": [["Rb", "18f", 0.0474, 0.255, 0.6666], ["Np", "3a", 0, 0, 0], ["O", "18f", 0.0345, 0.1786, 0.1366]], "relaxed_in": "r²SCAN", "starting_structure": "a guess, made by putting other elements into another crystal's structure, and relaxing or resizing it with learned potentials"}, "values": {"band_gap_eV": 3.48, "gap_type": "indirect", "valence_top_at": "zone-boundary point k = (0.5, 0.5, 0)", "conduction_bottom_at": "Γ", "least_direct_gap_eV": 3.6, "least_direct_gap_at": "Γ", "band_gap_with_spin_orbit_eV": null}, "ground_state": {"method": "r²SCAN", "program": "dft", "energy_above_hull_meV_per_atom": 0, "band_gap_eV": 1.72, "band_gap_with_spin_orbit_eV": 1.6, "magnetic_order": "ferromagnetic", "kind_of_order_is_decided_in_this_method": false}, "notes_on_the_results": {"notes": ["Both edges belong to the minority spin.", "HSE06 with spin–orbit coupling isn't set up here for magnets. The change that the coupling makes in r²SCAN would leave a gap of 3.36 eV, but what it does to this partly filled shell there needn't hold in HSE06.", "The remaining notes are on the crystal's structure and ground state.", "The magnetic order is undecided, since the lowest states are too close to rank with confidence."]}, "run_times": {"this_property": ["HSE06 single point with band energies, 2 runs (13 atoms, 3×3×3 k-mesh, bands at 3 k-points, spin-polarised): 93 s to 1.9 min each on 16 vCPUs (Intel Xeon).", "PBEsol+U single point, 2 runs (13 atoms, 3×3×3 k-mesh, spin-polarised): 13 to 15 s each on 4 vCPUs (Intel Xeon).", "PBEsol+U search for the lowest filling of the orbitals (13 atoms, 3×3×3 k-mesh, spin-polarised, light settings): 3.9 min on 4 vCPUs (Intel Xeon).", "Together these used 73 vCPU-minutes."]}}